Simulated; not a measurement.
{"formula": "La9YSn2", "space_group": "P4/mmm", "property": "Bader charges", "method": {"name": "r²SCAN, with Bader's analysis of the density", "program": "our DFT code", "known_error": "In our tests on over 100 crystals, our DFT code's and VASP's mean charges of an element differed by 0.01 e in the median, and by about 0.3 e at most, in perchlorates, where our DFT code's match a calculation with all the electrons."}, "notes": ["Sites are numbered by element in the order of the structure's list, and are given only where an element's atoms differ by 0.05 e or more.", "A Bader charge is not an oxidation state: in a salt it's usually smaller, and in an alloy it also counts how the atoms share the space.", "Our own script averages the atoms' charges, and gives any maximum of the density on a bond between two like atoms of a non-metal or metalloid to those atoms.", "The values leave out spin–orbit coupling."], "caution": "Some of these results are doubtful; see the notes after them.", "values": {"mean_charges_e": null}, "structure": {"cell": {"a": 5.108, "c": 15.56}, "sites": [["La", "1a", 0, 0, 0], ["La", "2e", 0, 0.5, 0.5], ["La", "2g", 0, 0, 0.3404], ["La", "4i", 0, 0.5, 0.1767], ["Y", "1c", 0.5, 0.5, 0], ["Sn", "2h", 0.5, 0.5, 0.3394]], "relaxed_in": "r²SCAN", "starting_structure": "a calculated one from the Alexandria database"}, "ground_state": {"method": "r²SCAN", "program": "our DFT code", "energy_above_hull_meV_per_atom": 35, "magnetic_order": "antiferromagnetic"}, "notes_on_the_results": {"notes": ["A run for this analysis departs from the ground state's: a moment differs by 0.29 μB. So one of the two isn't converged, or they are in different states. For that reason its figures, which follow, don't count as the crystal's values.", "Bader charges, in e, as each element's mean: La +0.40, Y +0.03 and Sn −1.81.", "Where an element's atoms differ, their charges by site are: La1 −0.03, La2 +0.62, La3 +0.56 and La4 +0.32.", "The atoms' regions have mean volumes, in Å³, of: La 31.9, Y 33.7 and Sn 42.4.", "The remaining notes are on the crystal's structure and ground state.", "DFT often gives a metal weak moments that the real one lacks, so this one's may not be real."]}, "run_times": {"this_property": ["Our DFT code, r²SCAN single point with Bader charges, 2 runs (24 atoms, 147 k-points, spin-polarised): 1.8 to 2.2 min each on 16 vCPUs (AMD EPYC)."]}}